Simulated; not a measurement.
{"formula": "Y12Rh6In", "space_group": "Im-3", "property": "optical response and colour of a metal", "method": {"name": "r²SCAN", "program": "dft", "known_error": "In our tests on 21 metals, its reflectance near 633 nm missed the measured one by 4 percentage points in the median, but by 19 to 28 in copper, TiN and AuAl₂, and in an earlier test by 38 in VN."}, "notes": ["The spectrum is that of independent particles, without local fields or spin–orbit coupling. The free electrons' damping isn't calculated, but taken as 0.1 eV. The transitions between bands are smeared by 0.1 eV, and their lifetimes, which would smooth peaks and dips, are left out.", "A reflectance is a flat surface's at normal incidence, and the colour is that of its mirror reflection in daylight. They and ε are means over polarisations. The film is free-standing and has that mean ε, and the sunlight is AM1.5G. The sphere is far smaller than the wavelength, and a value for a range is a mean over photon energy.", "The lowest plasmon is taken as the first energy at which ε₁ rises through zero with an ε₂ under 2, or under 5 if that zero is sharp. The strongest peak of energy loss can lie far higher. Over 8 eV ε₁ often grazes zero, so the plasmon can be many eV wide, and another zero could have counted. Its energy hasn't been tested against measurement."], "structure": {"cell": {"a": 9.897}, "sites": [["Y", "24g", 0, 0.1923, 0.3007], ["Rh", "12e", 0.1261, 0, 0.5], ["In", "2a", 0, 0, 0]], "relaxed_in": "r²SCAN", "starting_structure": "a calculated one from the Alexandria database"}, "values": {"unscreened_plasma_energy_of_free_electrons_eV": 1.4, "lowest_plasmon_eV": 11.82, "interband_onset_eV": null, "reflectance_percent": {"450 nm": 53, "550 nm": 51, "633 nm": 55, "650 nm": 55}, "permittivity_at_633_nm": {"ε1": -0.15, "ε2": 21}, "interband_ε2": {"0.5 eV": 64, "0.75 eV": 34, "1 eV": 30, "1.25 eV": 30, "1.5 eV": 27, "2 eV": 20, "3 eV": 11, "5 eV": 7.0}, "plasmonic_quality_−ε1/ε2_at_633_nm": 0.01, "colour_CIELAB": {"L*": 78, "a*": 1, "b*": 0, "C*": 1}, "sunlight_absorbed_by_an_opaque_piece_percent": 45, "daylight_through_a_10_nm_film_percent": 24, "absorption_of_a_small_sphere_in_water_um2_per_um3": {"400 to 700 nm": 16, "700 to 1350 nm": 5.0}, "mean_interband_ε2_from_800_to_2500_nm": 34}, "ground_state": {"method": "r²SCAN", "program": "dft", "energy_above_hull_meV_per_atom": 69, "magnetic_order": "none"}, "notes_on_the_results": {"notes": ["The mean ε₁ first rises through zero at 0.61 eV, but with an ε₂ of 46 that is too damped to count as a plasmon. The lowest zero that is sharp, or has little loss, is the plasmon at 11.82 eV.", "The mean ε₂ of the transitions between bands is already over 1 at 0.3 eV, the lowest energy that is looked at, so no onset is given. A clear window, in which it stays under 1 just above the plasmon, is looked for only where the plasmon lies under 5 eV.", "The absorption of a small sphere of it in water has no strong, clear peak between 0.5 and 5 eV, but rises to 76 μm² per μm³ by 5 eV. The sphere's plasmon needs ε₁ near −3.5 and a small ε₂."]}, "run_times": {"this_property": ["r²SCAN single point with independent-particle optics (19 atoms, 5×5×5 k-mesh, 348 bands, k·p interpolation between the k-points): 3.0 min on 4 vCPUs (Intel Xeon)."]}}